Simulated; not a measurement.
{"formula": "C7H9AuN4S2", "space_group": "P-1", "property": "electric field gradients and quadrupole couplings", "method": {"name": "r²SCAN+rVV10", "program": "dft", "known_error": "These runs use's own PAW data, which differ from the ground state's."}, "notes": ["The gradients are for atoms at rest. Vzz is the tensor's principal value of largest size. A coupling is the size of eQVzz/h, for the isotope's tabulated quadrupole moment Q (Stone, IAEA, INDC(NDS)-0833, 2021). A site's number counts its element's sites in the structure's order.", "Spin–orbit coupling is left out, which can move the gradients at and beside Au. In our tests it moved some heavy elements' by next to nothing, and Bi's in Bi₂Se₃ by over half.", "Our tests had no ²H, and no ¹⁴N in a molecule. Where water or a CH₃, NH₃ or NH₄ group turns, a measured coupling is an average, and can be far smaller.", "The remaining notes are on the crystal's structure and ground state.", "In a crystal of molecules, the gap in r²SCAN+rVV10 was typically 35 to 45% narrower than by G₀W₀ in our tests.", "With spin–orbit coupling a gap in r²SCAN+rVV10 is usually too narrow, so it needn't be nearer the real one than the gap without."], "values": {"sites": {"Au1": {"Vzz_1e21_V_per_m2": -45.9, "asymmetry": 0.74, "Vzz_axis": "towards a neighbouring S", "isotope": "197Au", "quadrupole_coupling_size_MHz": 607, "highest_NQR_line_MHz": 330}, "Au2": {"Vzz_1e21_V_per_m2": -43.2, "asymmetry": 0.55, "Vzz_axis": "towards a neighbouring S", "isotope": "197Au", "quadrupole_coupling_size_MHz": 571, "highest_NQR_line_MHz": 300}, "C1": {"Vzz_1e21_V_per_m2": -3.34, "asymmetry": 0.02}, "C2": {"Vzz_1e21_V_per_m2": 4.22, "asymmetry": 0.1}, "C3": {"Vzz_1e21_V_per_m2": -2.28, "asymmetry": 0.15}, "C4": {"Vzz_1e21_V_per_m2": -2.72, "asymmetry": 0.3}, "C5": {"Vzz_1e21_V_per_m2": -3.43, "asymmetry": 0.06}, "C6": {"Vzz_1e21_V_per_m2": 4.07, "asymmetry": 0.08}, "C7": {"Vzz_1e21_V_per_m2": -2.83, "asymmetry": 0.24}, "N1": {"Vzz_1e21_V_per_m2": -6.33, "asymmetry": 0.32, "isotope": "14N", "quadrupole_coupling_size_MHz": 3.13, "highest_NQR_line_MHz": 2.6}, "N2": {"Vzz_1e21_V_per_m2": -4.1, "asymmetry": 0.04, "isotope": "14N", "quadrupole_coupling_size_MHz": 2.03, "highest_NQR_line_MHz": 1.54}, "N3": {"Vzz_1e21_V_per_m2": -6.18, "asymmetry": 0.32, "isotope": "14N", "quadrupole_coupling_size_MHz": 3.06, "highest_NQR_line_MHz": 2.54}, "N4": {"Vzz_1e21_V_per_m2": -4.25, "asymmetry": 0.02, "isotope": "14N", "quadrupole_coupling_size_MHz": 2.1, "highest_NQR_line_MHz": 1.59}, "H1": {"Vzz_1e21_V_per_m2": 2.55, "asymmetry": 0.08, "isotope": "2H", "quadrupole_coupling_size_MHz": 0.176, "highest_NQR_line_MHz": 0.136}, "H2": {"Vzz_1e21_V_per_m2": 2.61, "asymmetry": 0.11, "isotope": "2H", "quadrupole_coupling_size_MHz": 0.18, "highest_NQR_line_MHz": 0.14}, "H3": {"Vzz_1e21_V_per_m2": 2.58, "asymmetry": 0.09, "isotope": "2H", "quadrupole_coupling_size_MHz": 0.178, "highest_NQR_line_MHz": 0.137}, "H4": {"Vzz_1e21_V_per_m2": 2.62, "asymmetry": 0.09, "isotope": "2H", "quadrupole_coupling_size_MHz": 0.181, "highest_NQR_line_MHz": 0.14}, "H5": {"Vzz_1e21_V_per_m2": 2.78, "asymmetry": 0.1, "isotope": "2H", "quadrupole_coupling_size_MHz": 0.192, "highest_NQR_line_MHz": 0.149}, "H6": {"Vzz_1e21_V_per_m2": 2.59, "asymmetry": 0.09, "isotope": "2H", "quadrupole_coupling_size_MHz": 0.179, "highest_NQR_line_MHz": 0.138}, "H7": {"Vzz_1e21_V_per_m2": 2.64, "asymmetry": 0.1, "isotope": "2H", "quadrupole_coupling_size_MHz": 0.182, "highest_NQR_line_MHz": 0.141}, "H8": {"Vzz_1e21_V_per_m2": 2.62, "asymmetry": 0.08, "isotope": "2H", "quadrupole_coupling_size_MHz": 0.181, "highest_NQR_line_MHz": 0.139}, "H9": {"Vzz_1e21_V_per_m2": 2.58, "asymmetry": 0.11, "isotope": "2H", "quadrupole_coupling_size_MHz": 0.178, "highest_NQR_line_MHz": 0.139}, "S1": {"Vzz_1e21_V_per_m2": 20.9, "asymmetry": 0.72, "isotope": "33S", "quadrupole_coupling_size_MHz": 35.0, "highest_NQR_line_MHz": 19.0}, "S2": {"Vzz_1e21_V_per_m2": 20.9, "asymmetry": 0.71, "isotope": "33S", "quadrupole_coupling_size_MHz": 35.1, "highest_NQR_line_MHz": 18.9}}}, "structure": {"cell": {"a": 6.115, "b": 8.101, "c": 11.398, "alpha": 77.13, "beta": 82.03, "gamma": 88.93}, "sites": [["Au", "1a", 0, 0, 0], ["Au", "1d", 0.5, 0, 0], ["C", "2i", 0.039, 0.3569, 0.839], ["C", "2i", 0.0601, 0.8035, 0.4728], ["C", "2i", 0.1722, 0.279, 0.3264], ["C", "2i", 0.3253, 0.3189, 0.4822], ["C", "2i", 0.3725, 0.9983, 0.7483], ["C", "2i", 0.4574, 0.4092, 0.156], ["C", "2i", 0.4675, 0.3794, 0.3792], ["N", "2i", 0.0724, 0.4111, 0.734], ["N", "2i", 0.1425, 0.2572, 0.4469], ["N", "2i", 0.2349, 0.9285, 0.7155], ["N", "2i", 0.3683, 0.3533, 0.2836], ["H", "2i", 0.0183, 0.8954, 0.394], ["H", "2i", 0.0551, 0.2413, 0.2745], ["H", "2i", 0.1658, 0.86, 0.5229], ["H", "2i", 0.1421, 0.6969, 0.4422], ["H", "2i", 0.3346, 0.3136, 0.5765], ["H", "2i", 0.4604, 0.5475, 0.1316], ["H", "2i", 0.37, 0.5637, 0.6362], ["H", "2i", 0.3761, 0.6387, 0.8591], ["H", "2i", 0.3521, 0.3601, 0.1017], ["S", "2i", 0.0121, 0.7119, 0.0112], ["S", "2i", 0.4257, 0.904, 0.2094]], "relaxed_in": "r²SCAN+rVV10", "starting_structure": "a measured one from the Crystallography Open Database"}, "ground_state": {"method": "r²SCAN+rVV10", "program": "dft", "energy_above_hull_meV_per_atom": 226, "magnetic_order": "none"}, "notes_on_the_results": {"notes": ["By Löwdin's projections in the DFT code, Au1's d orbitals hold 9.69 electrons, and dxy + dx²−y² − (dxz + dyz)/2 − dz² is +0.24, with z along the axis of Vzz; Au2's d orbitals hold 9.70 electrons, and dxy + dx²−y² − (dxz + dyz)/2 − dz² is +0.23, with z along the axis of Vzz. These counts move charge from anions to cations, so they compare only between sites with like neighbours, and to about 0.03 electron. A positive imbalance makes Vzz more positive, but uneven p orbitals, which aren't counted, often outweigh it.", "The gradient at Au1 and Au2 is less sure than the known error says. Those of linear gold(I) were 11 to 38% too small, and those of square-planar gold(III) up to 1.9 mm/s off, most of all where the measured one is near zero."]}, "run_times": {"this_property": ["r²SCAN+rVV10 single point with electric field gradients (46 atoms, 72 k-points): 77 s on 4 vCPUs (Intel Xeon).", "r²SCAN+rVV10 single point (46 atoms, 72 k-points): 54 s on 16 vCPUs (Intel Xeon).", "Together these used 20 vCPU-minutes."]}}